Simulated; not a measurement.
{"title": "On amorphous HfO₂ with 6.7 F per nm², one Hf atom takes 1 CH₃ in exchange for the surface's halide", "sort": "ligand exchange", "process": "A model of a step in thermal atomic layer etching. Materials and reagents are varied systematically, so this pair needn't be a known or workable etch.", "surface": "amorphous HfO₂ with 6.7 F per nm². The reacting atom is one of the top Hf atoms, chosen for its bonds to F. As prepared it has 5 F and 1 O as neighbours, of which 1 F is terminal. But the starting surface here is a rebuilt form that a search found, 0.21 eV below the prepared one in r²SCAN+rVV10, in which the Hf atom has 5 F and 1 O as neighbours. An O and an F beside that atom have traded sites.", "notation": "Each energy is that of its equation's right side less the left, so it's negative where energy is released. What isn't in square brackets is a gas.", "series": [{"series": "On fluorides and fluorinated surfaces, a metal atom takes 1 CH₃ in exchange for the surface's halide", "what_changes": "the surface", "here": "amorphous HfO₂ with 6.7 F per nm²"}, {"series": "On surfaces of HfO₂ that end in a halide, a metal atom takes 1 CH₃ in exchange for the surface's halide", "what_changes": "the face or the site", "here": "amorphous HfO₂ with 6.7 F per nm²"}, {"series": "On amorphous HfO₂ with 6.7 F per nm², one Hf atom takes 1 of an anionic ligand in exchange for the surface's halide", "what_changes": "the ligand", "here": "CH₃"}, {"series": "On amorphous HfO₂ with 6.7 F per nm², one Hf atom takes one CH₃ after another", "what_changes": "their number", "here": 1}], "method": {"slab": "The slab was cut from a glass that the learned potential PET-MAD-S 1.6 quenched from the melt, and that r²SCAN+rVV10 relaxed to zero stress. Its lower part is held, and carries three split water molecules. That potential placed the water, and annealed the slab, and r²SCAN+rVV10 then chose among several forms. The top's F atoms took the places of the hydroxyls from four split water molecules. For this record DFT relaxed all but the 49 held atoms of the slab's 97 (Hf₂₈H₆O₅₅F₈), in a periodic cell of 11.05 by 10.82 Å at 92° (1.19 nm²) that is 32.5 Å high.", "dft": "Plane-wave PAW DFT in our DFT code, with a cutoff of 570 eV (around which the plane waves fade out), the Γ point alone, Gaussian smearing of 0.02 eV and a dipole correction. Each gas is one molecule in a box, at the same cutoff. Structures were converged on r²SCAN+rVV10's own forces, to 0.03 eV/Å unless a doubt says otherwise, by our optimiser, in which a learned potential only chooses the next point. Each energy is then a single point with a search for lower electronic states, magnetic ones included. The values in HSE06-D3(BJ), rev-vdW-DF2, RPBE and ωB97M-V are such single points on r²SCAN+rVV10's structures, and not those methods' own minima or saddles. RPBE has no dispersion term, so can put a state that dispersion binds, as it does a large adsorbed molecule, far too high.", "search": "Each changed surface was searched with the potential PET-MAD-S 1.6, learned from r²SCAN without spin, with D3(BJ) added, in 144 to 528 relaxations from random starts, short hot dynamics, ligands placed anew and hops of anions. Only forms in which every ligand is whole and bonded to the reacting atom, and no other metal atom has moved by over 1.6 Å, were counted. Those counts include a deeper search, from new starts and with more moves of anions, for the surface without its Hf atom and 4 F. The vacancy was also searched without the limit on moves, which gained 0.1 eV at most. More starts were then made from these states' forms and their relatives' (with other ligands, or more or fewer, on this slab or a like one), and most were first relaxed and ranked with a second learned potential. Such a start led DFT to the given form of [the starting surface] and [the surface with 1 CH₃ on its Hf atom and 1 F fewer]. This record's counts and times leave out that ranking, and the starts that weren't kept. Molecules' shapes and spins were searched with the learned potential OrbMol-v2. DFT relaxed the lowest one or few of each, and its own lowest is given. A lower form may exist."}, "known_errors": ["This sort missed our check against the temperatures at which chlorosilanes and TiCl₄ begin to etch fluoride powders, which tests only an order. Over 17 cases, the energy of an atom's whole removal from one flat face in r²SCAN+rVV10 put 28 of 38 like pairs (74%) in the measured order, where the mark was 75% and chance gives 50%. Those cases rest on seven slabs, and no other ligand or sort of surface was tested.", "A search with twice the effort and another seed led DFT to a form of one of the changed surfaces over 0.1 eV lower in 11 of 46 repeated cases (by up to 1.33 eV). Those repeats were made without any deeper search. On halides, slabs with 1.5 to 2.1 times the atoms changed 12 cases' energies by 0.076 eV on average (2.1% of their mean size), and by at most 0.22. VASP, on the same structures and where it found the same total moments, changed 26 cases' energies by 0.035 eV on average (1.3% of their mean size), and by at most 0.18. A finer k-mesh changed 24 cases' energies by 0.007 eV on average (0.2% of their mean size), and by at most 0.08.", "With two or more ligands on the atom, one search alone can miss a far lower form. ", "Molecules and crystals passed our check of the changes between like cases, against measured or tabulated enthalpies, which include the vibrations that these energies lack. r²SCAN+rVV10's mean errors, with their shares of the enthalpies' mean size, were 0.17 eV (5%) for 19 sublimations of halides, 0.10 eV (9%) for 13 gaseous dimers and adducts, 0.31 eV (33%) for 9 gas reactions that each exchange two to four F for Cl (half of it from InF₃ alone) and 0.33 eV (35%) for 4 reactions that form gaseous acetylacetonates. In the first two groups its values mostly lie above the enthalpies. On r²SCAN+rVV10's structures the four shares were 4, 8, 50 and 52% in HSE06-D3(BJ); 11, 10, 39 and 46% in rev-vdW-DF2; 43, 42, 41 and 53% in RPBE; 4, 5, 35 and 24% in ωB97M-V.", "Energies are electronic ones, extrapolated to no smearing, with no zero-point, thermal or entropy terms and no spin–orbit coupling. They hold for this slab and coverage, and the slab's size wasn't varied for this case.", "These are differences between minima. No barrier was calculated, nor any decomposition of the ligands, and each gas is the one written molecule, though some would condense or form larger ones."], "doubts": ["This is one patch of 1.2 nm² of one glass, whose sites differ from each other and from other patches'."], "values": [{"quantity": "energy to take up the last ligand from its acid", "definition": "[the starting surface] + CH₄ → [the surface with 1 CH₃ on its Hf atom and 1 F fewer] + HF", "eV": {"r²SCAN+rVV10": 2.39, "HSE06-D3(BJ)": 2.24, "rev-vdW-DF2": 2.32, "RPBE": 2.36, "ωB97M-V": 2.3}, "agreement": "The 4 methods with dispersion agree on the sign, and span 0.15 eV, or 6% of r²SCAN+rVV10's value. RPBE, without dispersion, has the same sign as r²SCAN+rVV10."}, {"quantity": "energy for the atom to leave with its ligands", "definition": "[the surface with 1 CH₃ on its Hf atom and 1 F fewer] → [the surface without its Hf atom and 4 F] + HfF₃(CH₃)", "eV": {"r²SCAN+rVV10": 4.42, "HSE06-D3(BJ)": 4.17, "rev-vdW-DF2": 3.51, "RPBE": 1.81, "ωB97M-V": 4.57}, "agreement": "The 4 methods with dispersion agree on the sign, and span 1.06 eV, or 24% of r²SCAN+rVV10's value. RPBE, without dispersion, has the same sign as r²SCAN+rVV10."}, {"quantity": "energy for the atom to leave as its plain halide", "definition": "[the starting surface] → [the surface without its Hf atom and 4 F] + HfF₄", "eV": {"r²SCAN+rVV10": 4.53, "HSE06-D3(BJ)": 4.27, "rev-vdW-DF2": 3.63, "RPBE": 1.97, "ωB97M-V": 4.66}, "agreement": "The 4 methods with dispersion agree on the sign, and span 1.03 eV, or 23% of r²SCAN+rVV10's value. RPBE, without dispersion, has the same sign as r²SCAN+rVV10."}, {"quantity": "energy of the whole removal from this site", "definition": "[the starting surface] + CH₄ → [the surface without its Hf atom and 4 F] + HfF₃(CH₃) + HF", "eV": {"r²SCAN+rVV10": 6.81, "HSE06-D3(BJ)": 6.42, "rev-vdW-DF2": 5.84, "RPBE": 4.17, "ωB97M-V": 6.87}, "agreement": "The 4 methods with dispersion agree on the sign, and span 1.03 eV, or 15% of r²SCAN+rVV10's value. RPBE, without dispersion, has the same sign as r²SCAN+rVV10."}, {"quantity": "energy to take up the last ligand from another reagent", "definition": "[the starting surface] + Al(CH₃)₃ → [the surface with 1 CH₃ on its Hf atom and 1 F fewer] + AlF(CH₃)₂", "eV": {"r²SCAN+rVV10": 0.22, "HSE06-D3(BJ)": 0.2, "rev-vdW-DF2": 0.22, "RPBE": 0.3, "ωB97M-V": 0.18}, "agreement": "The 4 methods with dispersion agree on the sign, and span 0.04 eV, or 18% of r²SCAN+rVV10's value. RPBE, without dispersion, has the same sign as r²SCAN+rVV10."}, {"quantity": "energy of the whole removal from this site by that reagent", "definition": "[the starting surface] + Al(CH₃)₃ → [the surface without its Hf atom and 4 F] + HfF₃(CH₃) + AlF(CH₃)₂", "eV": {"r²SCAN+rVV10": 4.64, "HSE06-D3(BJ)": 4.38, "rev-vdW-DF2": 3.73, "RPBE": 2.11, "ωB97M-V": 4.75}, "agreement": "The 4 methods with dispersion agree on the sign, and span 1.02 eV, or 22% of r²SCAN+rVV10's value. RPBE, without dispersion, has the same sign as r²SCAN+rVV10."}], "notes": ["Around the vacancy, 1 of the surface's own O has changed site. That state's energy includes this, on which the methods can differ much."], "states": {"about": "All of these are r²SCAN+rVV10's, unless a key names another method. An atom's number is its place in the cell, and a bonded neighbour is any atom within about 1.3 times the sum of the covalent radii. A slab's gap and edges are those of the whole thin slab at its k-points, surface states and underside included, so they aren't the material's own. Where a molecule has no bound empty level, its LUMO is a state of its box. The dipole is the whole cell's, and is positive where its positive end is on top. Numbers differ from state to state. Positions are those of the reacting atom, its ligands and their bonded neighbours, or of the atoms around a vacancy, with the vacuum along +z.", "each": [{"state": "the starting surface", "formula": "Hf₂₈H₆O₅₅F₈", "other_starts_relaxed_by_dft_lie_higher_by_eV": [0.21], "bonded_neighbours_Å": {"Hf55": "F97 1.88, F72 2.07, F94 2.12, F96 2.16, F95 2.20, O81 1.94"}, "bonds_that_tie_it_to_the_surface_Å": {"Hf55": [1.94, 2.07, 2.12, 2.16, 2.2]}, "bader_charges_e": {"Hf55": 2.83}, "gap_eV": {"r²SCAN+rVV10": 4.42, "HSE06-D3(BJ)": 5.53}, "band_edges_from_the_vacuum_eV": {"r²SCAN+rVV10": {"highest_filled": -7.47, "lowest_empty": -3.05}, "HSE06-D3(BJ)": {"highest_filled": -8.19, "lowest_empty": -2.66}}, "dipole_e_Å": -0.63, "positions_Å": "Hf55 4.42 5.08 17.03; F72 5.22 3.18 17.17; O81 6.02 6.02 16.47; F94 3.00 6.65 17.15; F95 2.74 3.65 16.98; F96 3.51 5.46 15.11; F97 4.49 5.29 18.90"}, {"state": "the surface with 1 CH₃ on its Hf atom and 1 F fewer", "formula": "Hf₂₈CH₉O₅₅F₇", "other_starts_relaxed_by_dft_lie_higher_by_eV": [0.17, 0.39, 0.41, 0.44], "bonded_neighbours_Å": {"Hf55": "O81 1.93, F72 2.06, F94 2.15, F96 2.20, F95 2.20, C97 2.18"}, "bonds_that_tie_it_to_the_surface_Å": {"Hf55": [1.93, 2.06, 2.15, 2.2, 2.2]}, "ligands'_bonds_to_metal_atoms_Å": ["CH₃: C97–Hf55 2.18"], "rise_from_its_starting_place_Å": -0.02, "bader_charges_e": {"Hf55": 2.68, "C97": -0.51, "sum over the ligands": -0.5}, "gap_eV": {"r²SCAN+rVV10": 4.32, "HSE06-D3(BJ)": 5.34}, "band_edges_from_the_vacuum_eV": {"r²SCAN+rVV10": {"highest_filled": -7.03, "lowest_empty": -2.71}, "HSE06-D3(BJ)": {"highest_filled": -7.66, "lowest_empty": -2.33}}, "dipole_e_Å": -0.4, "positions_Å": "Hf55 4.44 5.04 17.01; F72 5.22 3.14 17.22; O81 6.04 6.00 16.48; F94 3.00 6.63 17.13; F95 2.74 3.64 16.98; F96 3.48 5.47 15.07; C97 4.49 5.39 19.16; H98 5.34 4.87 19.61; H99 4.57 6.45 19.41; H100 3.57 5.01 19.63"}, {"state": "CH₄", "formula": "CH₄", "bonded_neighbours_Å": {"H1": "C2 1.09"}, "bader_charges_e": {"H1": -0.01, "C2": 0.02}}, {"state": "HF", "formula": "HF", "bonded_neighbours_Å": {"H1": "F2 0.92"}, "bader_charges_e": {"H1": 0.72, "F2": -0.72}}, {"state": "the surface without its Hf atom and 4 F", "formula": "Hf₂₇H₆O₅₅F₄", "other_starts_relaxed_by_dft_lie_higher_by_eV": [0.21, 0.35, 0.42], "bonded_neighbours_Å": {"F92": "Hf82 1.91", "Hf82": "F92 1.91, O81 1.96, O67 1.99, O76 2.11, O54 2.18", "Hf77": "O23 2.00, O51 2.01, O73 2.07, O76 2.15, O53 2.24, O64 2.26", "Hf72": "O23 1.98, O57 1.99, O51 2.07, O65 2.08, F80 2.23, F75 2.34", "Hf70": "F69 1.89, O55 2.01, O78 2.05, O60 2.07, O66 2.11", "Hf24": "O44 2.00, O64 2.01, O25 2.02, O51 2.08, O10 2.11, O79 2.23", "O79": "Hf48 1.99, Hf38 2.20, Hf24 2.23", "Hf38": "O34 1.99, O29 2.05, O10 2.09, O55 2.13, O79 2.20, O83 2.29, O44 2.34"}, "gap_eV": {"r²SCAN+rVV10": 4.35, "HSE06-D3(BJ)": 5.45}, "dipole_e_Å": -0.44, "positions_Å": "Hf24 4.00 3.95 12.77; Hf38 6.21 5.76 11.69; Hf70 7.59 6.55 15.21; Hf72 4.60 1.57 15.97; Hf77 2.01 3.12 15.26; O79 4.14 6.14 12.36; Hf82 1.89 7.03 15.51; F92 3.17 6.84 16.91"}, {"state": "HfF₃(CH₃)", "formula": "HfCH₃F₃", "bonded_neighbours_Å": {"Hf1": "F2 1.89, F3 1.89, F4 1.89, C5 2.18"}, "bader_charges_e": {"Hf1": 2.62, "F2": -0.7, "F3": -0.7, "F4": -0.7, "C5": -0.54}, "homo_lumo_gap_eV": {"r²SCAN+rVV10": 6.2, "HSE06-D3(BJ)": 7.24}, "positions_Å": "Hf1 7.92 9.07 7.58; F2 6.44 9.15 6.41; F3 8.01 10.57 8.73; F4 9.55 8.76 6.68; C5 7.58 7.34 8.86; H6 6.64 7.43 9.41; H7 7.55 6.42 8.28; H8 8.38 7.23 9.60"}, {"state": "HfF₄", "formula": "HfF₄", "bonded_neighbours_Å": {"Hf1": "F5 1.89, F2 1.89, F4 1.89, F3 1.89"}, "bader_charges_e": {"Hf1": 2.78, "F5": -0.69}}, {"state": "Al(CH₃)₃", "formula": "AlC₃H₉", "bonded_neighbours_Å": {"Al1": "C2 1.95, C10 1.95, C6 1.95"}, "bader_charges_e": {"Al1": 2.35, "C10": -0.75}}, {"state": "AlF(CH₃)₂", "formula": "AlC₂H₆F", "bonded_neighbours_Å": {"Al1": "F2 1.66, C3 1.94, C7 1.94"}, "bader_charges_e": {"Al1": 2.41, "F2": -0.89, "C7": -0.77}}]}, "run_times": ["r²SCAN+rVV10 relaxation in our DFT code, with the learned potential PET-MAD choosing the steps, 17 runs (92 to 100 atoms): 44 to 180 s each on 16 vCPUs (AMD EPYC, AMD EPYC 9755, Intel Xeon).", "r²SCAN+rVV10 single point in our DFT code, with a search for lower electronic states, 17 runs (92 to 100 atoms): 86 to 299 s each on 16 vCPUs (AMD EPYC, AMD EPYC 9755, Intel Xeon).", "search for low forms with the learned potential PET-MAD and D3(BJ), 4 runs (92 to 100 atoms): 970 to 3,118 s each on 16 vCPUs (AMD EPYC, Intel Xeon).", "search for low forms with the learned potential PET-MAD and D3(BJ), 2 runs (92 to 97 atoms): 1,340 to 1,864 s each on 32 vCPUs (AMD EPYC, Intel Xeon).", "rev-vdW-DF2 single point in our DFT code, with a search for lower electronic states, 4 runs (92 to 100 atoms): 72 to 178 s each on 16 vCPUs (AMD EPYC, AMD EPYC 9755, Intel Xeon 6975P-C).", "RPBE single point in our DFT code, with a search for lower electronic states, 4 runs (92 to 100 atoms): 41 to 106 s each on 16 vCPUs (AMD EPYC, AMD EPYC 9755, Intel Xeon 6975P-C).", "HSE06-D3(BJ) single point in our DFT code, with a search for lower electronic states, 2 runs (97 to 100 atoms): 20 to 21 s each on one H100.", "ωB97M-V single point in our DFT code, with a search for lower electronic states, 2 runs (97 to 100 atoms): 52 to 63 s each on one H100.", "search for a molecule's low forms with the learned potential OrbMol-v2, 6 runs (2 to 13 atoms): 12 to 25 s each on 8 vCPUs (AMD EPYC, Intel Xeon).", "r²SCAN+rVV10 relaxation of a molecule in our DFT code, with the learned potential OrbMol-v2 choosing the steps, 6 runs (2 to 13 atoms): 12 to 35 s each on 16 vCPUs (AMD EPYC).", "r²SCAN+rVV10 single point of a molecule in our DFT code, with a search for lower electronic states, 6 runs (2 to 13 atoms): 32 to 143 s each on 8 vCPUs (AMD EPYC).", "rev-vdW-DF2 single point of a molecule in our DFT code, with a search for lower electronic states, 6 runs (2 to 13 atoms): 18 to 39 s each on 8 vCPUs (AMD EPYC).", "RPBE single point of a molecule in our DFT code, with a search for lower electronic states, 6 runs (2 to 13 atoms): 9 to 23 s each on 8 vCPUs (AMD EPYC).", "HSE06-D3(BJ) single point of a molecule in our DFT code, with a search for lower electronic states, 4 runs (2 to 13 atoms): 19 to 41 s each on 8 vCPUs (AMD EPYC).", "ωB97M-V single point of a molecule in our DFT code, with a search for lower electronic states, 2 runs (2 to 5 atoms): 66 to 72 s each on 8 vCPUs (AMD EPYC).", "HSE06-D3(BJ) single point in our DFT code, with a search for lower electronic states (92 atoms): 20 s on one H200.", "ωB97M-V single point in our DFT code, with a search for lower electronic states (92 atoms): 46 s on one H200.", "HSE06-D3(BJ) single point of a molecule in our DFT code, with a search for lower electronic states, 2 runs (5 to 8 atoms): 11 to 14 s each on one H200.", "ωB97M-V single point of a molecule in our DFT code, with a search for lower electronic states, 3 runs (8 to 13 atoms): 19 to 20 s each on one H200.", "ωB97M-V single point of a molecule in our DFT code, with a search for lower electronic states (5 atoms): 17 s on one H100.", "HSE06-D3(BJ) single point in our DFT code, with a search for lower electronic states (92 atoms): 822 s on 16 vCPUs (AMD EPYC 9755).", "ωB97M-V single point in our DFT code, with a search for lower electronic states (92 atoms): 2,588 s on 16 vCPUs (AMD EPYC).", "a run of our DFT code that needed more memory, 2 runs (10 to 13 atoms): 31 to 49 s each on 8 vCPUs (AMD EPYC)."]}